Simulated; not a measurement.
{"formula": "Hf3V8Al", "space_group": "R3m", "property": "magnetic ground state among collinear orders", "method": {"name": "r²SCAN", "program": "dft", "known_error": "On metals of V to Ni other than oxides and halides in our tests, it told rightly whether a magnet has a net moment or is an antiferromagnet in 82 of 96, made strong magnets' net moments 14% too large on average, and gave moments to 13 of 22 that have no magnetic order. Its competing phases and elements may have used any of our builds. Put on one zero, their energies agreed within 0.13 meV per atom in nine of ten, but about one magnetic run in fifty ended in another state."}, "notes": ["The moments are spins alone, and a site's is that within a sphere whose radius is about 0.4 of its atom's shortest bond.", "A label such as Hf1 counts that element's sites, in the structure's order.", "The values with spin–orbit coupling rest on a further run, with no atom moved and the spins started along c. All the others leave it out.", "Moments that are too large can reverse the polarisation's sign, as they do in iron.", "In our tests r²SCAN made most magnetic metals' net moments too large, a few by over half. A weak moment can be several times too large, and even a large one may not be real."], "caution": "Some of these results are doubtful; see the notes after them.", "structure": {"cell": {"a": 5.163, "c": 25.293}, "sites": [["Hf", "3a", 0, 0, 0], ["Hf", "3a", 0, 0, 0.1244], ["Hf", "3a", 0, 0, 0.5004], ["V", "3a", 0, 0, 0.3136], ["V", "3a", 0, 0, 0.8108], ["V", "9b", 0.1638, 0.8362, 0.3952], ["V", "9b", 0.1652, 0.8348, 0.8957], ["Al", "3a", 0, 0, 0.6252]], "relaxed_in": "r²SCAN", "starting_structure": "a calculated one from the Alexandria database"}, "values": {"magnetic_order": "ferrimagnetic", "kind_of_order_is_decided_in_this_method": false, "net_moment_μB_per_formula_unit": 0.85, "magnetisation_T": 0.051, "site_moments_μB": {"Hf1": 0.07, "Hf2": 0.12, "Hf3": 0.04, "V1": 1.29, "V2": 0.81, "V3": [0.76, -0.86], "V4": [1.3, -1.07]}, "spin_polarisation_at_fermi_level_percent": -7, "with_spin_orbit": {"sizes_of_spin_moments_μB": {"V": {"from": 0.76, "to": 1.3}}, "net_spin_moment_μB_per_formula_unit": 0.89}, "without_it_on_the_same_k_points": {"sizes_of_spin_moments_μB": {"V": {"from": 0.77, "to": 1.31}}, "net_spin_moment_μB_per_formula_unit": 0.92}, "list_of_orders": [{"order": "the ground state's order (spins opposed in 2/3 of the V3–V3 pairs at 2.54 Å, 2/3 of the V1–V3 pairs at 2.55 Å, 2/3 of the V2–V4 pairs at 2.56 Å and 2/3 of the V3–V4 pairs at 4.44 Å)", "energy_meV_per_magnetic_atom": -6.6}, {"order": "spins opposed in none of the V3–V3 pairs at 2.54 Å, all of the V1–V3 pairs at 2.55 Å, 2/3 of the V2–V4 pairs at 2.56 Å and 1/3 of the V3–V4 pairs at 4.44 Å", "energy_meV_per_magnetic_atom": -3.6}, {"order": "spins opposed in 2/3 of the V3–V3 pairs at 2.54 Å, 2/3 of the V1–V3 pairs at 2.55 Å, 2/3 of the V2–V4 pairs at 2.56 Å and 1/3 of the V3–V4 pairs at 4.44 Å", "energy_meV_per_magnetic_atom": -2.7}, {"order": "spins opposed in none of the V3–V3 pairs at 2.54 Å, all of the V1–V3 pairs at 2.55 Å, all of the V2–V4 pairs at 2.56 Å and none of the V3–V4 pairs at 4.44 Å", "energy_meV_per_magnetic_atom": 0}]}, "ground_state": {"method": "r²SCAN", "program": "dft", "energy_above_hull_meV_per_atom": 88}, "notes_on_the_results": {"notes": ["By their coarse meshes of k-points, the list's energies can be several meV off.", "The polarisation is averaged over about 0.1 eV, and is negative since it favours the minority spin.", "The magnetic order is undecided, since the lowest states are too close to rank with confidence. One of them has a net moment of 0.1 μB per formula unit, and the values are for another. Spins are opposed in 2/3 of the V1–V3 pairs at 2.53 Å and in 2/3 of the V3–V3 pairs at 2.54 Å.", "This is the lowest state found from 48 collinear starts. The list's distances and energies, per V, are from rougher runs with fewer k-points, on the structure relaxed from parallel spins. With the two compared states relaxed and with the full k-points, this state lies 9.6 meV per V below the state that parallel spins led to. Some spins of a parallel start turned over by themselves, so there is no relaxed parallel state to compare with. The list leaves out further states, from +1.5 up.", "In its magnetic order, a distortion shifts atoms by up to 0.04 Å, which is averaged out in the structure that is given."]}}